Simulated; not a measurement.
{"formula": "Ag2SnTe2Se", "space_group": "Cmc2_1", "property": "point defect", "of": {"defect": "F on Se's site"}, "method": {"name": "r²SCAN+rVV10 supercell at one k-point, searched from several starting structures in PBEsol, corrected for its size, and set against HSE06's band edges", "program": "VASP 6.6.1, with our DFT code for the band edges and the permittivity, and pydefect 0.10.1 for the correction"}, "notes": ["Charges from +1 to −1 were calculated, in a supercell of 48 atoms whose images lie 10.5 Å apart. There, at one mean-value k-point, away from Γ, VASP relaxed eleven defect structures with PBEsol, and then, with r²SCAN+rVV10, the best at each charge that the defect held. A relaxation stops, often at its first step in the second functional, once it is predicted to gain under 4 meV more in the first or 8 meV in the second, and that gain is counted. One that runs out of steps may have up to 50 meV left. The size correction (after Kumagai and Oba) uses a static permittivity of 12.0 to 14.3 by axis, from our DFT code's perturbation theory with r²SCAN. That functional gives this crystal a direct gap of only 0.20 eV, so the permittivity is a rough one, from a coarse k-mesh that avoids the points of high symmetry.", "Only the nearest neighbours are listed, so longer bonds may be left out.", "The remaining notes are on the crystal's structure and ground state.", "The ground state's two gaps alone don't show whether spin–orbit coupling has inverted the bands.", "r²SCAN+rVV10 puts Cu's and Ag's filled d levels too high, so such a compound's gap is typically 0.6 to 1.1 eV too narrow, and can close."], "caution": "Some of these results are doubtful; see the notes after them.", "values": {"host_band_gap_eV": 0.54, "stable_charges": null, "transition_levels": [{"charges": "0/-1", "above_valence_band_eV": null, "below_conduction_band_eV": null}], "formation_energy_with_fermi_level_at_valence_band_top_eV": {"+1": 1.64, "0": null, "-1": 1.43}, "formation_energy_with_fermi_level_in_mid_gap_eV": null, "growth_for_these_energies": {"favours_the_defect": "most", "chemical_potentials_from_elements_at_0_K_eV": {"F": -3.33, "Se": -0.31}, "in_equilibrium_with": ["the phases into which the crystal would decompose, in its place", "elemental Te", "solid Ag₂Te from the Materials Project", "solid SnSe₂ from the Materials Project", "solid AgSnTe₂ (structure by analogy)", "solid Sn₃F₈ from the Materials Project"]}}, "structure": {"cell": {"a": 13.449, "b": 7.629, "c": 7.246}, "sites": [["Ag", "8b", 0.1559, 0.1683, 0], ["Sn", "4a", 0, 0.3402, 0.494], ["Te", "8b", 0.1681, 0.1746, 0.379], ["Se", "4a", 0, 0.3385, 0.8631]], "relaxed_in": "r²SCAN+rVV10", "starting_structure": "a calculated one from the Alexandria database"}, "ground_state": {"method": "r²SCAN+rVV10", "program": "our DFT code", "energy_above_hull_meV_per_atom": 58, "magnetic_order": "none"}, "notes_on_the_results": {"notes": ["Aligned by the mean electrostatic potential, HSE06's valence-band top lies 0.27 eV below r²SCAN+rVV10's, and its conduction-band bottom 0.11 eV above r²SCAN+rVV10's, whose gap is 0.16 eV with the supercell's settings. These values leave out spin–orbit coupling, which narrows the ground state's gap by 0.09 eV. Unless it is said below, a deep level stays put while those edges move, so its depth changes by that edge's shift.", "It isn't known whether the defect can turn positive.", "At a charge of −1, it has 2 Sn at 2.01 to 2.45 Å, where Se had 2 Sn at 2.63 to 2.67 Å and 2 Ag at 2.66 Å (of which 2 Ag are now 3.34 to 4.09 Å away), and lies 1.3 Å off the site, and one Sn atom has moved 1.0 Å towards the defect's site.", "At a charge of +1 it or the atoms near it can rearrange, but the best such structure that was found misses being stable by 0.29 eV where it comes nearest: it has 2 Sn at 2.01 to 2.50 Å, where Se had 2 Sn at 2.63 to 2.67 Å and 2 Ag at 2.66 Å (of which 2 Ag are now 3.75 to 4.11 Å away), and lies 1.1 Å off the site.", "These energies put the crystal 58 meV per atom above its competing phases of other formulas, so it is taken as level with them, which narrows the chemical potentials' range or fixes them.", "The charge +1 would be stable if its energy weren't taken to move with the valence-band top from r²SCAN to HSE06. In our runs HSE06 gave about two thirds of such defects a positive charge, so any level near that band may be wrong, and +1 may be stable. The hole at a charge of 0 may then be deep, so that charge's energy and levels aren't settled. That charge may be the lowest in mid-gap, so the energy there isn't settled.", "These numbers aren't settled, and are only for information. The charges that came out stable are 0 and −1. With the Fermi level at the valence-band top, the formation energy came out at 1.35 eV at a charge of 0. Counted from the valence-band top, the runs put the level (0/−1) at 0.08 eV. In mid-gap the formation energy came out at 1.16 eV.", "F₂ is taken as no richer than at 1000 K and 1 bar, and all else is at 0 K. No growth is in equilibrium with so unstable a crystal. Its own atoms' chemical potentials are on average 0.06 eV higher than those that are used, and one element's may be many times that, which would shift the formation energies, but not the levels."], "on_the_method": {"known_error": "Twenty donors' levels were 0.15 eV from measured ones on average, but the seven deeper than 0.1 eV were 0.4 off and the worst 1.4; formation energies were 0.5 eV off for Schottky and Frenkel pairs, nearly all in halides, and a like calculation of neutral oxygen vacancies was 0.8 eV off."}}, "run_times": {"this_property": ["Our DFT code, r²SCAN single point, 2 runs (12 atoms): 32 s (36 k-points) and 43 s (5×5×5 k-mesh) on 4 vCPUs (Intel Xeon).", "Our DFT code, r²SCAN single point with band energies, 2 runs (12 atoms, 72 k-points): 37 s (bands at 11 k-points) and 3.5 min (bands at 76 k-points) on 4 vCPUs.", "Our DFT code, HSE06 single point with band energies, 2 runs (12 atoms, 48 k-points): 4.6 min (bands at 2 k-points) and 5.1 min (bands at 4 k-points) on 16 vCPUs (AMD EPYC).", "Our DFT code, HSE06 single point (12 atoms, 48 k-points): 3.4 min on 16 vCPUs (AMD EPYC).", "Our DFT code, r²SCAN single point with band energies (12 atoms, 64 k-points, bands at 4 k-points): 21 s on 4 vCPUs (AMD EPYC).", "Our DFT code, r²SCAN DFPT permittivity and Born charges with their ground state (12 atoms, 3×3×3 k-mesh): 3.4 min on 16 vCPUs (AMD EPYC).", "Our DFT code, r²SCAN DFPT Γ-point phonons with their ground state (12 atoms, 3×3×3 k-mesh): 40 min on 16 vCPUs (AMD EPYC).", "pydefect, finite-size charge corrections, 10 runs: 2 to 3 s each on 4 vCPUs (AMD EPYC), summing to 22 s.", "Its runs, timed or not, include those on the perfect crystal, and any on an element, but not those behind its hull of competing phases."]}}